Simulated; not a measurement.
{"formula": "Na2TiGeO5", "space_group": "P4/nmm", "property": "Seebeck coefficient against doping and temperature", "of": {"carriers": "electrons"}, "method": {"name": "Boltzmann equation at a constant relaxation time, on r²SCAN's bands with spin–orbit coupling", "program": "The DFT code and BoltzTraP2 26.3.1", "known_error": "In our only tests with gaps over 1 eV in r²SCAN, on three oxides and TiCoSb, whose gaps reach 2.2 eV, it fell short of all 14 measured coefficients, typically by a third."}, "notes": ["BoltzTraP2 interpolated the bands from 82 k-points that symmetry leaves distinct, and misses further points near the edges by about 1 meV.", "Each mass is that of one parabolic band with as many electrons and the same conductivity or Seebeck coefficient.", "The values without an axis are for grains of all orientations side by side.", "While one sign of carrier conducts, the coefficient depends on how the relaxation time changes with energy, and not on its length. The second set of values has scattering in proportion to the density of states, which in doped crystals missed measurements by more, nearly always falling short, and sometimes had the wrong sign.", "Doping only moves the Fermi level in the static crystal's bands, which is crude at 10²¹ per cm³. Phonon drag and polarons are left out, and whether the crystal can be so doped or so heated isn't calculated.", "The remaining notes are on the crystal's structure and ground state.", "In a wide-gap oxide of Ti, V, Nb, Ta, Mo or W, the gap in r²SCAN is typically 0 to 15% below the measured edge of absorption, by our tests."], "caution": "Some of these results are doubtful; see the notes after them.", "values": {"net_doping_per_cm3": [1e+18, 1e+19, 1e+20, 1e+21], "seebeck_coefficient_microvolt_per_K": {"300 K": [-738, -540, -344, -160], "600 K": [-808, -609, -411, -214], "900 K": [-832, -634, -436, -236]}, "seebeck_coefficient_with_scattering_by_density_of_states_microvolt_per_K": {"300 K": [-664, -465, -270, -95], "600 K": [-769, -571, -373, -184], "900 K": [-822, -624, -426, -233]}, "seebeck_coefficient_by_axis_microvolt_per_K": {"a": {"300 K": [-742, -544, -347, -163], "600 K": [-810, -611, -413, -215], "900 K": [-833, -634, -436, -236]}, "c": {"300 K": [-685, -486, -289, -99], "600 K": [-762, -564, -366, -170], "900 K": [-819, -621, -423, -229]}}, "conductivity_over_relaxation_time_1e18_per_ohm_m_s": {"300 K": [0.0061, 0.061, 0.6, 5.2], "600 K": [0.0036, 0.036, 0.36, 3.3], "900 K": [0.0026, 0.026, 0.25, 2.4]}, "conductivity_over_relaxation_time_by_axis_1e18_per_ohm_m_s": {"a": {"300 K": [0.0085, 0.085, 0.84, 7.4], "600 K": [0.0052, 0.052, 0.51, 4.7], "900 K": [0.0037, 0.037, 0.37, 3.4]}, "c": {"300 K": [0.0012, 0.012, 0.11, 0.74], "600 K": [0.00045, 0.0045, 0.044, 0.36], "900 K": [0.00028, 0.0027, 0.027, 0.24]}}, "fermi_level_above_the_conduction_band_bottom_eV": {"300 K": [-0.16, -0.1, -0.04, 0.03], "600 K": [-0.39, -0.27, -0.15, -0.02], "900 K": [-0.63, -0.45, -0.27, -0.09]}, "conductivity_mass_in_electron_masses": {"300 K": [4.6, 4.7, 4.7, 5.5], "600 K": [7.8, 7.8, 7.9, 8.6], "900 K": [11, 11, 11, 12]}, "seebeck_mass_in_electron_masses": {"300 K": [6.7, 6.7, 6.7, 6.7], "600 K": [5.7, 5.7, 5.7, 5.4], "900 K": [4.6, 4.6, 4.6, 4.3]}, "highest_power_factor_over_relaxation_time_1e10_W_per_m_K2_s": {"300 K": 13, "600 K": 15, "900 K": 13}, "doping_at_that_power_factor_per_cm3": {"300 K": 9e+20, "600 K": 1e+21, "900 K": 1e+21}, "seebeck_coefficient_at_that_power_factor_microvolt_per_K": {"300 K": -172, "600 K": -214, "900 K": -236}, "gap_of_these_bands_eV": 3.86}, "structure": {"origin_choice": 2, "cell": {"a": 6.643, "c": 5.139}, "sites": [["Na", "4d", 0, 0, 0], ["Ti", "2c", 0.25, 0.25, 0.4272], ["Ge", "2b", 0.75, 0.25, 0.5], ["O", "2c", 0.25, 0.25, 0.7591], ["O", "8i", 0.25, 0.534, 0.3047]], "relaxed_in": "r²SCAN", "starting_structure": "a measured one from the Crystallography Open Database"}, "ground_state": {"method": "r²SCAN", "program": "dft", "energy_above_hull_meV_per_atom": 0, "magnetic_order": "none"}, "notes_on_the_results": {"notes": ["The bands have a gap of 3.86 eV, against a gap of 3.86 eV without spin–orbit coupling.", "Within 0.3 eV of their bottom, the conduction bands have minima at M (one valley, shared by 2 bands). Valleys with a barrier of under 15 meV between them count as one.", "The highest power factor is sought among the dopings of 10¹⁷ to 10²¹ per cm³ that give the coefficient the carriers' own sign, and leave the Fermi level within 0.5 eV of the gap. At 600 and 900 K it is still rising at one of those limits."]}, "run_times": {"this_property": ["r²SCAN+SOC single point with band energies, 2 runs (18 atoms, 48 k-points): 13 s (bands at 27 k-points) and 27 s (bands at 95 k-points) on 16 vCPUs (AMD EPYC).", "BoltzTraP2, band interpolation and Boltzmann transport (18 atoms, 16 bands, 82 irreducible k-points): 5 s on 4 vCPUs (AMD EPYC).", "BoltzTraP2, band interpolation and search for valleys (18 atoms, 16 bands, 82 irreducible k-points): 2 s on 4 vCPUs (AMD EPYC).", "Together these used 11 vCPU-minutes."]}}